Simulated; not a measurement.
{"formula": "Au4Al", "space_group": "P2_13", "property": "core-level shift in X-ray photoemission", "of": {"line": "Au 4f", "reference": "gold, in space group 225"}, "method": {"name": "r²SCAN without spin–orbit coupling, with a core electron lifted to the Fermi level on one atom in a supercell of 40 atoms, and the valence electrons relaxed (ΔSCF). Our own script subtracts the reference crystal's result", "program": "VASP 6.6.1", "known_error": "In our tests on 43 lines of metals it missed the measured shifts by 0.3 eV on average, and Pd's and Pt's in intermetallics were about 0.6 too high."}, "notes": ["The sites of Au are numbered as the structure lists them, and a value without a site is the mean over its atoms.", "A positive shift is a higher binding energy than the reference's. The initial-state part is from the level's depth in the ground state, and the screening part is positive where the hole is screened less well than in the reference. Satellites, vibrations and surfaces are left out.", "The level's depth is from the crystal's own cell, and the screening part from two runs of the supercell with the same settings, with the hole and without. There the hole's atom is a species of its own, and the others may have softer PAW files.", "The reference was calculated at its measured structure.", "The remaining notes are on the crystal's structure and ground state.", "The measured crystal that matches it was made under high pressure, and may be only metastable at normal pressure."], "structure": {"cell": {"a": 6.977}, "sites": [["Au", "4a", 0.0666, 0.0666, 0.0666], ["Au", "12b", 0.0346, 0.8628, 0.6984], ["Al", "4a", 0.6862, 0.6862, 0.6862]], "relaxed_in": "r²SCAN", "starting_structure": "a measured one from the Crystallography Open Database"}, "values": {"binding_energy_from_the_fermi_level_eV": 84.32, "binding_energy_shift_eV": 0.32, "initial_state_part_eV": 0.27, "screening_part_eV": 0.05, "binding_energy_from_the_fermi_level_by_site_eV": {"Au1": 84.81, "Au2": 84.16}, "binding_energy_shift_by_site_eV": {"Au1": 0.81, "Au2": 0.16}, "initial_state_part_by_site_eV": {"Au1": 0.81, "Au2": 0.1}, "screening_part_by_site_eV": {"Au1": 0.0, "Au2": 0.06}, "counted_from": "the Fermi level", "reference_counted_from": "the Fermi level"}, "ground_state": {"method": "r²SCAN", "program": "our DFT code", "energy_above_hull_meV_per_atom": 0, "magnetic_order": "none"}, "run_times": {"this_property": ["VASP, r²SCAN ground state with its core levels, 2 runs: 14 s (1 atom, 23×23×23 k-mesh) and 3.6 min (20 atoms, 250 k-points) on 16 vCPUs.", "VASP, r²SCAN ΔSCF core-level binding energy from a ground state and a core-hole run, 3 runs (4×4×4 k-mesh): from 2.1 min (27 atoms) to 26 min (40 atoms) on 16 vCPUs (AMD EPYC), summing to 40 min.", "Together these used 12 vCPU-hours.", "Its runs, timed or not, include those on its reference."]}}